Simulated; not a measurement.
{"formula": "RbCl", "space_group": "Fm-3m", "property": "band gap", "method": {"name": "HSE06, without phonons or spin–orbit coupling, but for the values that name the coupling", "program": "dft"}, "values": {"band_gap_eV": 6.35, "gap_type": "direct", "valence_top_at": "Γ", "conduction_bottom_at": "Γ", "least_direct_gap_eV": 6.35, "band_gap_with_spin_orbit_eV": 6.31}, "measured": ["The measured band gap is 8.5 eV, at an unstated temperature, taken here to be of the form with space group Fm-3m (quoted by Aguado et al., arXiv:cond-mat/9809176, 1998).", "A measured gap includes the effects of vibrations and of spin–orbit coupling, which usually narrow it, and an optical one is lower again by the exciton's binding. Where the gap is indirect, a value that isn't said to be direct or indirect may be the lowest direct gap.", "Measured: band gap 8.29 eV.", "Measured: band gap 8.2 eV (rocksalt, 80 K, direct, Γ15(3/2)-Γ1 interband threshold, optical absorption).", "Measured: band gap 8.5 eV (NaCl structure).", "Measured: band gap 8.2 eV (NaCl type)."], "structure": {"cell": {"a": 6.547}, "sites": [["Rb", "4a", 0, 0, 0], ["Cl", "4b", 0.5, 0.5, 0.5]], "relaxed_in": "r²SCAN+rVV10", "starting_structure": "a measured one from the Crystallography Open Database"}, "ground_state": {"method": "r²SCAN+rVV10", "program": "dft", "energy_above_hull_meV_per_atom": 0, "band_gap_eV": 5.53, "magnetic_order": "none"}, "notes_on_the_results": {"notes": ["The gap with spin–orbit coupling is HSE06's, less the 0.04 eV that the coupling takes from the gap in r²SCAN on this structure."], "on_the_method": {"known_error": "In our tests on 19 halides to which it gave over 6 eV, HSE06 was 2 eV narrower than the measured gap on average."}}, "run_times": {"this_property": ["HSE06 single point (2 atoms, 4×4×4 k-mesh): 4 s on 16 vCPUs (AMD EPYC).", "r²SCAN single point, 2 runs (2 atoms): 3 s (5×5×5 k-mesh) and 4 s (8×8×8 k-mesh) on 4 vCPUs (AMD EPYC).", "r²SCAN single point with band energies, 2 runs (2 atoms, 5×5×5 k-mesh): 4 s (bands at 47 k-points) and 5 s (bands at 2 k-points) on 4 vCPUs (AMD EPYC).", "r²SCAN+SOC single point with band energies (2 atoms, 5×5×5 k-mesh, with a search for the band edges over many further k-points): 4 s on 4 vCPUs (AMD EPYC).", "Together these used 2.4 vCPU-minutes.", "Of these, the runs added for a study of the band edges with spin–orbit coupling (methods run: r²SCAN, r²SCAN+SOC) used 80 vCPU-seconds.", "A calculation may also rest on runs that weren't added for it."]}}